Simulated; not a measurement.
{"formula": "PbTe", "space_group": "Fm-3m", "property": "sound speeds, the Debye temperature, and rough estimates of the thermal conductivity", "method": {"name": "Christoffel's equation for sound, starting from the crystal as relaxed in PBE+D3", "program": "dft", "run_in": "PBE+D3", "by_quantity": ["Debye temperature, longitudinal speed of sound, transverse speed of sound: PBE+D3, from the elastic constants"], "in_general": "The elastic constants, from strained cells in the ground state's own method, give the speeds and the Debye temperature. Cahill's model gives the conductivity of a glass, and Slack's formula a rough one for the crystal, with no scattering calculated and the anharmonicity guessed from Poisson's ratio. In our test on 51 measured crystals, with r²SCAN's elastic constants, Slack's was typically off by a factor of 2.6, either way. The ground state's own program gives the stresses. Our own scripts fit the elastic constants to them, and apply the published formulas."}, "structure": {"cell": {"a": 6.47}, "sites": [["Pb", "4a", 0, 0, 0], ["Te", "4b", 0.5, 0.5, 0.5]], "relaxed_in": "PBE+D3", "starting_structure": "a measured one from the Crystallography Open Database"}, "values": {"longitudinal_sound_speed_of_a_polycrystal_in_km/s": 3.09, "shear_sound_speed_of_a_polycrystal_in_km/s": 1.8, "Debye_mean_of_the_sound_speeds_in_km/s": 1.88, "highest_sound_speed_in_any_direction_in_km/s": 3.89, "lowest_sound_speed_in_any_direction_in_km/s": 1.31, "acoustic_impedance_of_a_polycrystal_in_MRayl": 25.4, "Debye_temperature_from_the_elastic_constants_in_K": 173, "least_lattice_thermal_conductivity_at_300_K_by_Cahill's_model_in_W/(m_K)": 0.35, "lattice_thermal_conductivity_at_300_K_by_Slack's_formula_in_W/(m_K)": 8.8}, "notes_on_the_results": {"notes": ["Sound, from the elastic constants by the DFT code's PBE+D3: in a polycrystal 3.09 km/s lengthwise and 1.80 in shear, from a bulk modulus of 42.8 GPa, a shear modulus of 26.6 GPa and a density of 8.21 g/cm³. Its acoustic impedance is 25.4 MRayl.", "The three waves' speeds in km/s are 3.89, 1.31 and 1.31 along a. Over all directions they range from 1.31 to 3.89.", "Debye temperature: 173 K, from a mean speed of 1.88 km/s, which is over the single crystal's directions and weights the slowest waves most.", "Cahill's model gives 0.35 W/(m K) at 300 K for the conductivity that its lattice would have as a glass, which is roughly the least that it could have.", "Slack's formula gives 8.8 W/(m K) at 300 K, for 2 atoms in the primitive cell and a Grüneisen parameter of 1.46, which is only guessed from Poisson's ratio, 0.24. No scattering of phonons was calculated."]}, "run_times": {"this_calculation": ["PBE+D3 relaxation in a fixed cell for the elastic constants, 2 runs (2 atoms, 9×9×9 k-mesh, 1 step): 3 s each on 4 vCPUs (Intel Xeon)."]}}